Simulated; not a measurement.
{"material": "amorphous SiO₂/largely crystalline HfO₂ with an oxide layer of 75% Lu and 25% Dy", "family": "dipole layers between amorphous silica and largely crystalline hafnia", "design": {"dopant": "Dy", "codopant": "Lu", "share": 75}, "added_cations_1e14_per_cm2": {"Dy": 1.81, "Lu": 5.44}, "method": "Learned potentials made this structure. NEP89 quenched the two films, and PET-MAD relaxed them, and then, with every mass set to 25 u, melted the middle of the stack at 5000 K, held it at 3200 K for 4.5 ps, cooled it to 1400 K in 9 ps and then to 100 K, and relaxed it. r²SCAN in our DFT code at 500 eV (PAW, Γ point, dipole correction) then relaxed it for up to 12 steps, towards 0.12 eV/Å. Atoms tagged 0 stayed where the potentials put them, and those tagged 2 moved as one body. The undoped stacks' and crystalline oxides' values were calculated beforehand in our DFT code, with the same PAW files. A threshold shift is the vacuum step of a blank, which is the same stack with a layer of HfO₂, less this stack's. The learned potential is poor for open 4f shells, so it melted Y in place of Dy, and only the DFT relaxation tells the two apart. There Dy is trivalent, with its 4f electrons held in the core, so their levels are left out of the gap.", "check_against_measurements": "This method missed its check: for six elements, differences between mean shifts were 0.32 V off, where 0.25 was allowed and predicting no change gives 0.44. That supports a large change's direction, and not its size. The other quantities are unchecked. Measured with Dy alone, in other stacks: about −0.25 V from a 1 nm cap, of which an unknown share reached the interface (Van Elshocht et al., Journal of Vacuum Science and Technology B 27, 209, 2009). No measured shift was compared for Lu.", "limits": "There is no silicon channel, gate metal or fixed charge, and the layer was put at the interface by hand. The potentials have no explicit long-range electrostatics. PET-MAD's energies favour large dipoles more than r²SCAN's do, so it probably exaggerates differences between layers. The slab's free faces can set its gap. The melt's height is fixed by an assumed volume for each oxide, which the added thickness mostly repeats.", "note": "This is one small glass. Its step scatters from glass to glass by 0.6 to 1.2 V, depending on the layer, so only the mean of many is a prediction. A state's shares are as our DFT code divides it among the atoms, and another division would give other shares.", "caution": "Some of these results are doubtful; see the notes after them.", "zero_of_the_shifts": "The blank only adds HfO₂ to HfO₂, which should shift nothing, yet its vacuum step lies 0.26 ± 0.05 V from that of the stack with no layer, for an unknown cause. So the zero of these shifts is unsure by about that much, and those from the blank were mostly more negative than the measured ones.", "threshold_shift_of_all_cells_V": {"mean": -0.384, "standard_error": 0.072, "cells": 127, "mean_from_the_stack_with_no_layer": -0.117}, "r2SCAN": {"vacuum_step_hafnia_less_silica_eV": -0.926, "slab_gap_eV": 3.767, "highest_filled_state_shares": {"Si": 0.0, "O": 0.96, "Hf": 0.04, "Dy": 0.0, "Lu": 0.0}, "lowest_empty_state_shares": {"Si": 0.01, "O": 0.5, "Hf": 0.36, "Dy": 0.02, "Lu": 0.1}, "threshold_shift_V": -1.476, "largest_force_left_eV_per_angstrom": 0.116, "dopants": {"Dy": {"effective_coordination_number": 6.13, "oxygen_bond_angstrom": 2.299, "share_of_its_oxygens_on_Si": 0.46, "share_of_its_oxygens_on_Hf": 0.54}, "Lu": {"effective_coordination_number": 5.52, "oxygen_bond_angstrom": 2.221, "share_of_its_oxygens_on_Si": 0.44, "share_of_its_oxygens_on_Hf": 0.63}}, "Si_O_Si_bridges": 40, "oxygens_on_one_Si": 16, "O_O_bonds": 0}, "structure_from_the_learned_potentials": {"cell_angstrom": [10.5, 10.5, 29.0], "elements": "Si O O O O O Si Si Si O O Si O O O O Si O Si O O Si Si O O O Si O O Si O O Si Si O Si O Si O O Si Si Si O O O O O Si O O O O O O O O O Si O O O Si O Si O Si O O O Si O Hf Hf Hf O O O O O O O O O O O O Hf Hf Hf O O Hf Hf Hf O Hf Hf O Hf Hf O O O O O Hf O O O Hf Hf O Hf O O O Hf O Hf O O O O O O O O Hf O O O O O O Hf Hf Hf O Hf O O O O Dy Lu O O Lu O Lu Lu O O O Lu O O O Dy O O Lu O", "tags": "11100010111010010101100000010100011110001100100101010010101101101001010122221122211221111112112221212121112211112111221221111222221221212221112211111111111111111111", "positions_angstrom": [[9.955, 7.013, 11.941], [9.347, 5.06, 9.774], [5.302, 9.598, 10.284], [1.648, 9.165, 5.677], [3.771, 7.743, 5.299], [7.476, 1.032, 5.94], [3.866, 2.949, 12.646], [8.667, 5.42, 8.353], [5.723, 8.229, 13.598], [3.267, 1.524, 13.138], [6.312, 4.157, 10.881], [5.131, 8.196, 6.086], [1.053, 0.264, 13.192], [7.151, 5.95, 8.233], [3.136, 3.356, 7.242], [8.675, 0.064, 12.346], [9.757, 3.975, 6.33], [0.876, 6.034, 17.325], [4.71, 3.02, 7.214], [3.949, 2.922, 11.023], [1.627, 4.485, 9.312], [0.182, 9.459, 6.293], [2.316, 7.725, 5.995], [6.136, 0.165, 7.962], [9.752, 8.157, 5.955], [8.655, 4.036, 7.519], [6.038, 0.501, 6.402], [3.044, 9.785, 11.611], [9.465, 2.635, 5.525], [0.391, 4.828, 10.338], [4.958, 1.707, 6.276], [1.26, 6.576, 5.576], [10.224, 6.617, 6.14], [4.164, 8.75, 11.049], [5.402, 2.984, 13.139], [5.431, 2.954, 10.314], [9.298, 8.306, 11.163], [5.891, 5.716, 7.244], [1.317, 1.88, 8.544], [0.708, 3.971, 7.048], [6.36, 0.086, 9.574], [3.581, 5.19, 14.553], [0.189, 0.71, 8.702], [9.818, 6.382, 7.712], [1.442, 0.989, 15.792], [0.458, 9.828, 7.868], [9.933, 0.17, 5.577], [6.238, 1.468, 10.553], [9.016, 1.282, 6.293], [0.342, 3.609, 11.363], [6.062, 6.858, 6.07], [10.324, 0.234, 10.212], [9.345, 1.273, 7.914], [4.539, 5.926, 8.136], [3.587, 7.683, 9.975], [2.402, 7.455, 7.605], [0.031, 7.77, 13.299], [9.585, 5.311, 5.402], [2.661, 0.003, 13.036], [2.754, 6.596, 14.856], [4.741, 8.423, 7.656], [4.808, 7.883, 12.294], [0.415, 0.864, 14.552], [5.104, 2.772, 8.758], [9.078, 9.929, 10.907], [5.697, 9.625, 5.579], [1.774, 3.389, 8.113], [0.653, 6.274, 11.117], [5.662, 4.224, 6.644], [7.022, 7.192, 13.721], [3.788, 7.325, 8.412], [7.84, 10.028, 9.858], [4.515, 4.347, 23.261], [8.015, 9.6, 23.28], [6.265, 1.683, 22.165], [8.015, 0.568, 21.887], [5.634, 6.281, 17.249], [4.333, 10.182, 16.636], [6.267, 8.305, 23.649], [4.516, 3.094, 21.677], [8.019, 8.349, 21.694], [3.586, 7.832, 17.798], [5.158, 7.92, 15.089], [6.263, 5.494, 23.694], [6.262, 0.249, 23.701], [1.126, 0.742, 18.436], [6.753, 9.764, 18.684], [0.532, 7.073, 15.145], [4.56, 6.646, 19.006], [1.208, 4.261, 16.486], [6.243, 7.146, 19.997], [4.515, 0.567, 21.879], [7.062, 6.921, 15.979], [0.967, 2.5, 19.518], [4.515, 9.601, 23.276], [1.015, 0.568, 21.88], [1.015, 4.349, 23.267], [8.648, 4.795, 18.029], [4.518, 8.347, 21.693], [6.329, 0.034, 16.753], [8.014, 4.347, 23.265], [3.222, 4.219, 15.842], [2.765, 0.251, 23.697], [9.665, 1.782, 20.027], [7.325, 9.013, 16.003], [7.199, 3.635, 18.32], [2.767, 6.937, 22.174], [9.762, 3.055, 23.64], [10.469, 4.431, 19.353], [10.237, 2.323, 14.427], [4.703, 2.785, 19.577], [0.877, 6.183, 19.39], [9.768, 8.308, 23.65], [7.965, 8.14, 19.451], [6.294, 1.67, 20.06], [6.697, 1.406, 15.274], [8.016, 5.823, 21.881], [9.764, 1.686, 22.169], [2.029, 3.164, 17.916], [9.767, 6.938, 22.175], [2.767, 5.496, 23.694], [2.72, 6.521, 20.008], [9.246, 9.672, 19.064], [9.742, 7.077, 19.991], [2.912, 1.938, 20.004], [2.766, 3.056, 23.632], [1.011, 3.095, 21.683], [9.766, 0.25, 23.701], [2.765, 1.684, 22.163], [8.015, 3.095, 21.68], [5.217, 5.262, 14.569], [9.765, 5.496, 23.695], [1.017, 5.82, 21.881], [0.517, 5.064, 14.741], [1.016, 8.346, 21.693], [8.029, 0.869, 19.308], [1.015, 9.602, 23.276], [6.266, 6.938, 22.173], [6.264, 3.053, 23.634], [3.375, 8.473, 15.94], [9.129, 7.314, 15.474], [4.843, 2.106, 17.675], [4.517, 5.82, 21.876], [2.765, 8.308, 23.647], [5.473, 4.148, 16.776], [10.364, 10.091, 17.24], [6.407, 9.68, 13.426], [9.865, 3.566, 16.966], [6.738, 4.884, 12.84], [4.539, 4.613, 18.872], [9.997, 4.032, 13.138], [8.414, 2.636, 15.662], [7.995, 3.297, 13.512], [8.291, 1.076, 17.353], [8.132, 6.806, 17.905], [2.887, 1.191, 17.293], [1.265, 8.612, 16.252], [3.123, 4.301, 13.228], [7.652, 4.833, 16.044], [6.832, 1.337, 13.011], [9.711, 10.398, 15.11], [3.172, 9.555, 14.202], [8.554, 8.965, 13.998], [8.921, 5.838, 12.438]]}, "structure_after_r2SCAN": {"cell_angstrom": [10.5, 10.5, 29.0], "elements": "Si O O O O O Si Si Si O O Si O O O O Si O Si O O Si Si O O O Si O O Si O O Si Si O Si O Si O O Si Si Si O O O O O Si O O O O O O O O O Si O O O Si O Si O Si O O O Si O Hf Hf Hf O O O O O O O O O O O O Hf Hf Hf O O Hf Hf Hf O Hf Hf O Hf Hf O O O O O Hf O O O Hf Hf O Hf O O O Hf O Hf O O O O O O O O Hf O O O O O O Hf Hf Hf O Hf O O O O Dy Lu O O Lu O Lu Lu O O O Lu O O O Dy O O Lu O", "tags": "11100010111010010101100000010100011110001100100101010010101101101001010122221122211221111112112221212121112211112111221221111222221221212221112211111111111111111111", "positions_angstrom": [[9.976, 6.905, 11.964], [9.374, 5.058, 9.756], [5.32, 9.535, 10.279], [1.648, 9.165, 5.677], [3.771, 7.743, 5.299], [7.476, 1.032, 5.94], [3.92, 2.834, 12.63], [8.667, 5.42, 8.353], [5.781, 8.046, 13.53], [3.289, 1.439, 13.152], [6.362, 4.06, 10.895], [5.131, 8.196, 6.086], [1.092, 0.177, 13.256], [7.151, 5.95, 8.233], [3.136, 3.356, 7.242], [8.739, -0.069, 12.34], [9.757, 3.975, 6.33], [0.828, 5.669, 17.106], [4.71, 3.02, 7.214], [4.009, 2.777, 11.015], [1.667, 4.507, 9.286], [0.182, 9.459, 6.293], [2.316, 7.725, 5.995], [6.136, 0.165, 7.962], [9.752, 8.157, 5.955], [8.655, 4.036, 7.519], [6.038, 0.501, 6.402], [3.072, 9.728, 11.613], [9.465, 2.635, 5.525], [0.416, 4.787, 10.305], [4.958, 1.707, 6.276], [1.26, 6.576, 5.576], [10.224, 6.617, 6.14], [4.182, 8.684, 11.047], [5.454, 2.845, 13.144], [5.478, 2.869, 10.303], [9.349, 8.181, 11.119], [5.891, 5.716, 7.244], [1.317, 1.88, 8.544], [0.708, 3.971, 7.048], [6.39, 0.004, 9.559], [3.558, 5.074, 14.462], [0.189, 0.71, 8.702], [9.818, 6.382, 7.712], [1.6, 0.691, 15.878], [0.458, 9.828, 7.868], [9.933, 0.17, 5.577], [6.291, 1.393, 10.513], [9.016, 1.282, 6.293], [0.351, 3.482, 11.222], [6.062, 6.858, 6.07], [10.324, 0.184, 10.2], [9.345, 1.273, 7.914], [4.539, 5.926, 8.136], [3.564, 7.656, 9.968], [2.402, 7.455, 7.605], [0.005, 7.672, 13.322], [9.585, 5.311, 5.402], [2.704, -0.086, 13.051], [2.78, 6.498, 14.731], [4.741, 8.423, 7.656], [4.818, 7.767, 12.249], [0.572, 0.787, 14.658], [5.104, 2.772, 8.758], [9.115, 9.807, 10.89], [5.697, 9.625, 5.579], [1.774, 3.389, 8.113], [0.698, 6.173, 11.162], [5.662, 4.224, 6.644], [7.063, 6.994, 13.661], [3.788, 7.325, 8.412], [7.86, 9.913, 9.848], [4.632, 4.018, 23.121], [8.132, 9.27, 23.139], [6.381, 1.353, 22.024], [8.132, 0.238, 21.747], [5.652, 6.16, 17.166], [4.402, 9.943, 16.68], [6.383, 7.976, 23.508], [4.633, 2.765, 21.536], [8.135, 8.019, 21.554], [3.532, 7.597, 17.717], [5.202, 7.765, 15.019], [6.379, 5.165, 23.554], [6.378, -0.081, 23.56], [1.25, 0.437, 18.483], [6.834, 9.419, 18.663], [0.546, 6.823, 15.159], [4.576, 6.455, 18.92], [1.078, 3.818, 16.221], [6.35, 6.793, 19.882], [4.632, 0.237, 21.739], [7.095, 6.748, 15.921], [1.059, 2.264, 19.426], [4.631, 9.272, 23.136], [1.131, 0.239, 21.74], [1.131, 4.019, 23.126], [8.528, 4.518, 18.071], [4.634, 8.017, 21.552], [6.367, -0.133, 16.764], [8.13, 4.017, 23.124], [3.161, 4.092, 15.722], [2.882, -0.078, 23.557], [9.771, 1.469, 19.904], [7.354, 8.834, 15.968], [6.903, 3.697, 18.618], [2.883, 6.608, 22.033], [9.878, 2.726, 23.5], [10.522, 4.152, 19.295], [10.629, 2.368, 14.629], [4.987, 2.724, 19.449], [0.949, 5.873, 19.165], [9.885, 7.978, 23.51], [8.041, 7.816, 19.349], [6.388, 1.347, 19.94], [6.764, 1.077, 15.151], [8.132, 5.493, 21.741], [9.881, 1.356, 22.028], [1.957, 2.902, 17.726], [9.883, 6.609, 22.034], [2.883, 5.166, 23.554], [2.749, 6.263, 19.895], [9.342, 9.342, 18.888], [9.826, 6.741, 19.835], [3.106, 1.774, 19.774], [2.883, 2.726, 23.492], [1.127, 2.766, 21.542], [9.883, -0.079, 23.561], [2.882, 1.355, 22.022], [8.131, 2.766, 21.539], [5.201, 5.128, 14.503], [9.881, 5.166, 23.554], [1.133, 5.49, 21.74], [0.572, 4.916, 14.548], [1.132, 8.016, 21.552], [8.116, 0.493, 19.318], [1.132, 9.272, 23.135], [6.382, 6.608, 22.032], [6.38, 2.724, 23.493], [3.421, 8.298, 15.874], [9.142, 7.146, 15.444], [4.993, 1.953, 17.554], [4.633, 5.491, 21.736], [2.882, 7.978, 23.506], [5.362, 4.04, 16.657], [10.57, 9.843, 17.215], [6.498, 9.473, 13.333], [9.748, 3.294, 16.992], [6.801, 4.702, 12.873], [4.365, 4.463, 18.671], [10.052, 3.833, 13.032], [8.45, 2.332, 15.597], [8.107, 3.018, 13.473], [8.072, 1.029, 17.425], [8.179, 6.51, 17.791], [3.051, 0.97, 17.461], [1.301, 8.398, 16.193], [3.151, 4.197, 13.118], [7.569, 4.486, 16.079], [6.846, 1.134, 12.943], [9.701, 10.516, 15.168], [3.253, 9.471, 14.193], [8.608, 8.886, 14.063], [8.984, 5.668, 12.43]]}, "notes_on_the_results": {"known_limit": "Where our DFT code holds a lanthanide's 4f shell in the core, it uses pslibrary's PAW files with an added f projector. That projector was set by agreement with VASP, so a repeat in VASP isn't wholly independent. "}, "run_times": ["melt and quench of 2 cells with the learned potential PET-MAD, 64 runs (164 atoms): 2,667 to 5,602 s each on 4 vCPUs (AMD EPYC, Intel Xeon).", "r²SCAN relaxation in our DFT code, 127 runs (164 atoms): 112 to 2,844 s each on 16 vCPUs (AMD EPYC, Intel Xeon).", "HSE06 single point in our DFT code, 4 runs (164 atoms): 563 to 2,771 s each on 16 vCPUs (AMD EPYC, Intel Xeon)."]}